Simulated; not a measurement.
{"subject": "A step of wet etching: the Si–N bond of Si(OH)₃–N(SiH₃)₂, attacked in water by NH₂O⁻, with 3 further water molecules", "context": "The cluster is a free molecule that stands for one site of silicon nitride, with no lattice to hold it. The etchant is met in alkalis with hydroxylamine. Clusters and etchants are crossed systematically, so this needn't be a workable etch, and one step's rate isn't a film's etch rate.", "cluster_smiles": "O[Si:1](O)(O)[N:2]([SiH3])[SiH3]", "etchant_smiles": "[O-:3]N", "numbered_atoms": "1 is the centre, 2 leaves it, and 3 or an atom like it attacks. Protons on N, O, S and halogens are free to move, so the names are of the starting forms.", "total_charge": -1, "method": {"search": "A learned potential (OrbMol-v2), with a correction for the solvent that we fitted to DFT, searched at random for the complexes, intermediates and saddles, with protons passing directly or by way of the other molecules. It kept only paths on which the named etchant breaks the named bond, though a water may bind the centre too, and which leave the cluster's other bonds whole. So an attack by another of the molecules, on another bond or on a capping group may be faster. Most of that search ran on a quicker network that we taught to copy the potential, which then refined the lowest. All structures are closed shells, so no path by way of radicals, or of the solid's own electrons and holes, was searched.", "structures_and_vibrations": "B3LYP-D4 in PySCF, in a C-PCM continuum of water with SMD's radii (but at least 2 Å for metals), then converged the lowest candidates, followed each saddle downhill to both its ends by relaxations in short steps, and gave the vibrations, by differences of its forces. Its basis is def2-SVP on H to F, and def2-TZVP on heavier atoms without the main groups' f functions, with diffuse functions on N, chalcogens and halogens. Every structure, vibration and energy here is from DFT or beyond. ", "energies": "Final energies are single points by PySCF, in the def2-TZVPD basis with density fitting, in SMD's continuum of water at 25 °C, with SMD18's radii for Br and I and at least 2 Å for each metal. Elements past Kr have def2's scalar-relativistic core potentials, and there is no other relativity, no spin–orbit coupling and no counterpoise correction. The second continuum is C-PCM, with 1.2 times the van der Waals radii (1.32 Å for H, and at least 2.4 Å for metals) and no surface tensions. The values in a vacuum are on the same structures. There most ions with two or more negative charges don't bind their last electrons, which only the basis holds in. CCSD(T) is a composite estimate of its basis limit in a vacuum, with ωB97M-V's solvation energy added: Hartree–Fock in quadruple zeta, MP2's correlation extrapolated from triple and quadruple zeta (both by PySCF), and Psi4's DLPNO-CCSD(T) less its local MP2 in triple zeta, with its normal cut-offs, but for a tight one on pairs and looser ones on triples. The bases are jun-cc-pV(n+d)Z for H, B to F and Al to Cl, cc-pwCVnZ for the d block, and aug-cc-pwCVnZ less its highest diffuse shell for the heavier p block, with core potentials from Cu on. The d block's outer cores and the heavier p block's d shells are correlated, and other cores are frozen. On 14 small reactions of ours, the local approximation was 0.014 eV (0.6% of their mean size) from canonical CCSD(T) on average, and at most 0.04 eV (3%), and bound every complex a little too weakly.", "charges_and_bond_orders": "Charges, Wiberg's bond orders (both in intrinsic atomic orbitals) and frontier levels are ωB97M-V's in SMD. Atoms are numbered by their lines in that point's own structure, and angles are in degrees.", "free_energies": "A free energy adds to each method's energy the zero-point and thermal terms of a rigid rotor and harmonic oscillator, with Grimme's free-rotor entropy for soft modes, at 1 mol/L. Each state is the lowest arrangement that was found for it, with no symmetry number or entropy of conformers, so values are for one bond. Changes of conformer and of hydrogen bonds, the moves of protons away from an intermediate's centre or within the reactants' and products' complexes, and a metal's uptake of water are all taken to be fast.", "barriers_and_rates": "The barrier is the largest rise in free energy along the path, from the separate reactants, their complex, or any intermediate that is reached before that rise's top. B3LYP-D4, with estimated thermal terms, judges which minima off the path are so reached. But where such a minimum seemed deep enough to raise the barrier, and its way in lay within about 30 kJ/mol of that top, ωB97M-V at 25 °C settles it for all methods. Every method's barrier is along the path that is lowest by ωB97M-V, which needn't be its own lowest. Rates are Eyring's, with no tunnelling or recrossing. The continuum is that of pure water at 25 °C at every temperature, which is a rough stand-in for a hot or concentrated bath, and its own entropy is counted in the energy. Bringing molecules together costs a gas's entropy here, so a barrier from the separate reactants probably grows too fast with temperature, by roughly 15 kJ/mol in 100 K, and these rates give no reliable activation energy."}, "known_errors": "These calculations missed their check against measurements, in every method. On 31 measured rates of molecules in water, ωB97M-V's barriers are 13 kJ/mol (17%) off on average, which is over a hundredfold in rate. It orders 49 of 53 clearly different pairs of molecules' rates rightly, but its differences are about as far off as the measured ones are large. Against 19 etch rates of Si, Ge and their compounds, each taken as one site's barrier, it's 27 kJ/mol (30%) off, and orders only 16 of 21 clear pairs rightly, so it doesn't predict selectivities. Its 22 activation energies are 30 kJ/mol (51%) too low on average. No molecule tested an oxidation, fluoride's attack on Si, or any bond of Si or Ge but Si–O, and nothing tested HfO₂, ZrO₂, a low-k film or any III–V compound but AlN. For Si–N bonds, ωB97M-V's barriers are 38 kJ/mol (40%) too low on average against six etch rates of silicon nitride, and they wrongly make it faster than silica in dilute HF. In our own tests, three new searches in place of the one, with an earlier and less thorough way of following them up, moved 102 barriers by 4 kJ/mol (6%) on average, 13 of them by over 10, and by at most 26. Converging and vibrating the structures again in a triple-zeta basis on every atom moved 21 smaller cases' barriers by 1.2 kJ/mol (1.4%) on average, and by at most 4. The forces leave out the grid's response. Adding it, on a finer grid, moved 34 structures' free energies by 0.3 kJ/mol on average (0.4% of a typical barrier), and by at most 3.", "separate_reactants": {"about": "The zero of every level is the cluster alone at 1 mol/L, and the etchant together with its waters at 1 mol/L, each in the continuum. The etchant's waters are arranged as in a further search, for forms with fewer hydrogen bonds, whose softer vibrations lower the free energy. ", "cluster": {"centre": "Si2", "centre's_charge": 1.9, "centre's_neighbours": [{"atoms": "Si2–N5", "group": "N(Si)(Si), which leaves", "length_ang": 1.715, "bond_order": 0.74, "charge": -1.35, "hydrogen_bonds_accepted": 0}, {"atoms": "Si2–O1", "group": "OH", "length_ang": 1.641, "bond_order": 0.75, "charge": -0.9, "hydrogen_bonds_accepted": 0, "angle_from_the_leaving_atom": 103}, {"atoms": "Si2–O3", "group": "OH", "length_ang": 1.64, "bond_order": 0.75, "charge": -0.91, "hydrogen_bonds_accepted": 0, "angle_from_the_leaving_atom": 114}, {"atoms": "Si2–O4", "group": "OH", "length_ang": 1.64, "bond_order": 0.75, "charge": -0.91, "hydrogen_bonds_accepted": 0, "angle_from_the_leaving_atom": 114}], "highest_filled_eV": -9.952, "lowest_empty_eV": 0.668}, "etchant_with_its_waters": {"molecules": "H₂NO⁻ + 3 H₂O", "highest_filled_eV": -8.154, "imaginary_modes_counted_as_real_per_cm": ["20i"]}}, "mechanism": "associative: the centre takes a new group, and the bond breaks afterwards", "lowest_path_found": [{"point": "the reactants' complex", "molecules": "Si₃H₈NO₃⁻ + H₃NO + 3 H₂O", "free_energy_at_25_C_kJ_per_mol": {"ωB97M-V": -21.3, "PBE0-D3(BJ)": -26.1, "r²SCAN-D4": -26.8, "LC-ωPBE-D3(BJ)": -19.9, "ωB97M-V in C-PCM": -29.1}, "energy_without_thermal_terms_by_ωB97M-V_kJ_per_mol": -99.8, "centre": "Si2", "centre's_charge": 1.83, "centre's_neighbours": [{"atoms": "Si2–N5", "group": "N(Si)(Si), which leaves", "length_ang": 1.749, "bond_order": 0.67, "charge": -1.35, "hydrogen_bonds_accepted": 0}, {"atoms": "Si2–O1", "group": "O", "length_ang": 1.603, "bond_order": 0.9, "charge": -1.03, "hydrogen_bonds_accepted": 3, "angle_from_the_leaving_atom": 113}, {"atoms": "Si2–O3", "group": "OH", "length_ang": 1.655, "bond_order": 0.73, "charge": -0.96, "hydrogen_bonds_accepted": 0, "angle_from_the_leaving_atom": 108}, {"atoms": "Si2–O4", "group": "OH", "length_ang": 1.65, "bond_order": 0.73, "charge": -0.93, "hydrogen_bonds_accepted": 0, "angle_from_the_leaving_atom": 102}]}, {"point": "saddle 1", "what": "Between the two ends of its descents, Si2–O8 forms.", "unstable_mode_per_cm": "94i", "that_mode_mostly_changes": ["Si2–O8"], "free_energy_at_25_C_kJ_per_mol": {"ωB97M-V": 19.4, "PBE0-D3(BJ)": 26.6, "r²SCAN-D4": 17.1, "LC-ωPBE-D3(BJ)": 27.3, "ωB97M-V in C-PCM": 21.1}, "energy_without_thermal_terms_by_ωB97M-V_kJ_per_mol": -67.4, "centre": "Si2", "centre's_charge": 1.84, "centre's_neighbours": [{"atoms": "Si2–N5", "group": "N(Si)(Si), which leaves", "length_ang": 1.742, "bond_order": 0.69, "charge": -1.34, "hydrogen_bonds_accepted": 0}, {"atoms": "Si2–O1", "group": "OH", "length_ang": 1.691, "bond_order": 0.65, "charge": -0.93, "hydrogen_bonds_accepted": 0, "angle_from_the_leaving_atom": 102}, {"atoms": "Si2–O3", "group": "OH", "length_ang": 1.647, "bond_order": 0.76, "charge": -0.95, "hydrogen_bonds_accepted": 0, "angle_from_the_leaving_atom": 116}, {"atoms": "Si2–O4", "group": "OH", "length_ang": 1.646, "bond_order": 0.76, "charge": -0.93, "hydrogen_bonds_accepted": 0, "angle_from_the_leaving_atom": 115}, {"atoms": "Si2–O8", "group": "O(N)", "length_ang": 2.395, "bond_order": 0.18, "charge": -0.62, "hydrogen_bonds_accepted": 2, "angle_from_the_leaving_atom": 81}], "other_imaginary_modes_counted_as_real_per_cm": ["45i"]}, {"point": "intermediate 1", "what": "an adduct", "molecules": "Si₃H₁₁N₂O₄⁻ + 3 H₂O", "free_energy_at_25_C_kJ_per_mol": {"ωB97M-V": -1.4, "PBE0-D3(BJ)": 4.2, "r²SCAN-D4": 2.3, "LC-ωPBE-D3(BJ)": 2.7, "ωB97M-V in C-PCM": -1.6}, "energy_without_thermal_terms_by_ωB97M-V_kJ_per_mol": -89.2, "centre": "Si2", "centre's_charge": 1.81, "centre's_neighbours": [{"atoms": "Si2–N5", "group": "N(Si)(Si), which leaves", "length_ang": 1.76, "bond_order": 0.68, "charge": -1.33, "hydrogen_bonds_accepted": 0}, {"atoms": "Si2–O1", "group": "OH", "length_ang": 1.748, "bond_order": 0.56, "charge": -0.89, "hydrogen_bonds_accepted": 1, "angle_from_the_leaving_atom": 91}, {"atoms": "Si2–O3", "group": "OH", "length_ang": 1.689, "bond_order": 0.7, "charge": -0.92, "hydrogen_bonds_accepted": 0, "angle_from_the_leaving_atom": 121}, {"atoms": "Si2–O4", "group": "OH", "length_ang": 1.688, "bond_order": 0.68, "charge": -0.91, "hydrogen_bonds_accepted": 1, "angle_from_the_leaving_atom": 121}, {"atoms": "Si2–O8", "group": "O(N)", "length_ang": 1.886, "bond_order": 0.44, "charge": -0.61, "hydrogen_bonds_accepted": 1, "angle_from_the_leaving_atom": 85}]}, {"point": "saddle 2", "what": "Between the two ends of its descents, Si2–N5 breaks.", "unstable_mode_per_cm": "180i", "that_mode_mostly_changes": ["Si2–N5"], "free_energy_at_25_C_kJ_per_mol": {"ωB97M-V": 49.3, "PBE0-D3(BJ)": 52.9, "r²SCAN-D4": 44.1, "LC-ωPBE-D3(BJ)": 60.2, "ωB97M-V in C-PCM": 45.6}, "energy_without_thermal_terms_by_ωB97M-V_kJ_per_mol": -37.3, "centre": "Si2", "centre's_charge": 1.86, "centre's_neighbours": [{"atoms": "Si2–N5", "group": "N(Si)(Si), which leaves", "length_ang": 2.387, "bond_order": 0.25, "charge": -1.35, "hydrogen_bonds_accepted": 1}, {"atoms": "Si2–O1", "group": "OH", "length_ang": 1.658, "bond_order": 0.73, "charge": -0.9, "hydrogen_bonds_accepted": 0, "angle_from_the_leaving_atom": 84}, {"atoms": "Si2–O3", "group": "OH", "length_ang": 1.644, "bond_order": 0.73, "charge": -0.93, "hydrogen_bonds_accepted": 0, "angle_from_the_leaving_atom": 86}, {"atoms": "Si2–O4", "group": "OH", "length_ang": 1.657, "bond_order": 0.73, "charge": -0.9, "hydrogen_bonds_accepted": 0, "angle_from_the_leaving_atom": 84}, {"atoms": "Si2–O8", "group": "O(N)", "length_ang": 1.722, "bond_order": 0.59, "charge": -0.68, "hydrogen_bonds_accepted": 0, "angle_from_the_leaving_atom": 173}]}, {"point": "the products' complex", "molecules": "SiH₄NO₄⁻ + Si₂H₇N + 3 H₂O", "free_energy_at_25_C_kJ_per_mol": {"ωB97M-V": -31.1, "PBE0-D3(BJ)": -29.3, "r²SCAN-D4": -35.9, "LC-ωPBE-D3(BJ)": -23.7, "ωB97M-V in C-PCM": -33.5}, "energy_without_thermal_terms_by_ωB97M-V_kJ_per_mol": -107.1, "centre": "Si2", "centre's_charge": 1.87, "centre's_neighbours": [{"atoms": "Si2–N5", "group": "NH(Si)(Si), which leaves", "length_ang": 3.685, "bond_order": 0, "charge": -1.2, "hydrogen_bonds_accepted": 0}, {"atoms": "Si2–O1", "group": "OH", "length_ang": 1.65, "bond_order": 0.72, "charge": -0.92, "hydrogen_bonds_accepted": 0}, {"atoms": "Si2–O3", "group": "OH", "length_ang": 1.651, "bond_order": 0.73, "charge": -0.94, "hydrogen_bonds_accepted": 0}, {"atoms": "Si2–O4", "group": "O", "length_ang": 1.584, "bond_order": 0.95, "charge": -1.06, "hydrogen_bonds_accepted": 3}, {"atoms": "Si2–O8", "group": "O(N)", "length_ang": 1.69, "bond_order": 0.62, "charge": -0.67, "hydrogen_bonds_accepted": 0}]}], "barrier": {"at_25_C_kJ_per_mol": {"ωB97M-V": 70.7, "PBE0-D3(BJ)": 78.9, "r²SCAN-D4": 71.0, "LC-ωPBE-D3(BJ)": 80.1, "ωB97M-V in C-PCM": 74.7}, "range_over_the_methods_kJ_per_mol": 9.4, "that_range_as_percent_of_ωB97M-V's_barrier": 13, "by_ωB97M-V_it_runs": "from the reactants' complex to saddle 2", "its_parts_by_ωB97M-V_kJ_per_mol": {"energy_in_a_vacuum": 66.8, "the_continuum": -4.3, "zero_point_energy": 0.8, "thermal_enthalpy": -3.7, "minus_T_times_entropy": 11.1}, "the_same_rise_by_the_structures'_B3LYP-D4_kJ_per_mol": 96.6}, "rates": [{"celsius": 25, "barrier_by_ωB97M-V_kJ_per_mol": 70.7, "log10_of_the_rate_per_second_with_1_mol_per_L_of_etchant": {"ωB97M-V": 0.4, "PBE0-D3(BJ)": -1.0, "r²SCAN-D4": 0.4, "LC-ωPBE-D3(BJ)": -1.2, "ωB97M-V in C-PCM": -0.3}, "log10_of_the_dilute_rate_constant_from_the_separate_reactants_by_ωB97M-V_L_per_mol_s": 4.2}, {"celsius": 80, "barrier_by_ωB97M-V_kJ_per_mol": 72.0, "log10_of_the_rate_per_second_with_1_mol_per_L_of_etchant": {"ωB97M-V": 2.2, "PBE0-D3(BJ)": 1.0, "r²SCAN-D4": 2.2, "LC-ωPBE-D3(BJ)": 0.8, "ωB97M-V in C-PCM": 1.6}}], "net_reaction": {"about": "That bond's reaction with the neutral reagent, between separate molecules in the continuum with no explicit water, each at 1 mol/L but for water, which is pure. Against eight measured equilibria, ωB97M-V's net reactions are 28 kJ/mol (109%) too favourable for the four in which HF replaces a borate's OH, and 6 (47%) off on average for the rest.", "smiles": "NO + O[Si](O)(O)N([SiH3])[SiH3] >> NO[Si](O)(O)O + [SiH3]N[SiH3]", "free_energy_at_25_C_kJ_per_mol": {"ωB97M-V": -25.7, "PBE0-D3(BJ)": -21.7, "r²SCAN-D4": -29.2, "LC-ωPBE-D3(BJ)": -18.5, "CCSD(T)": -26.5, "ωB97M-V in C-PCM": -25.2}, "energy_without_thermal_terms_by_ωB97M-V_kJ_per_mol": -16.6}, "other_saddles_or_held_points": {"about": "These are the structures' own B3LYP-D4 energies, with no thermal terms, above the reactants' complex. None is on the paths above.", "list": [{"between": ["intermediate 1", "an adduct"], "is_a_saddle": true, "energy_kJ_per_mol": 99.4, "changing_bonds_ang": ["N–H 1.22", "O–H 1.33"]}, {"between": ["the products' complex", "an adduct"], "is_a_saddle": true, "energy_kJ_per_mol": 101.8, "changing_bonds_ang": ["Si–N 2.12", "O–H 1.25", "O–H 1.18"]}]}, "starts_in_the_search": 8888, "series": ["Si–N(SiH₃)₂, with NH₂ or OH on the centre, in which what changes is the number of OH groups on the centre", "Si(OH)₃ bound to N, in which what changes is the group that leaves", "Si(OH)₃ bound to SiH₃ through a bridge, in which what changes is the bridge", "Si(OH)₃–N(SiH₃)₂ with each etchant"], "structures_ang": {"the separate cluster": ["O 1.370 1.654 0.759", "Si 0.498 1.068 -0.501", "O 1.405 0.837 -1.848", "O -0.605 2.141 -1.068", "N -0.192 -0.372 0.126", "Si 0.093 -0.876 1.779", "Si -1.209 -1.384 -0.876", "H 1.863 2.482 0.658", "H 2.133 0.199 -1.802", "H -1.312 2.427 -0.471", "H 1.529 -1.132 2.041", "H -0.408 0.120 2.756", "H -0.659 -2.144 1.958", "H -0.630 -2.744 -1.007", "H -2.565 -1.513 -0.288", "H -1.310 -0.761 -2.216"], "the reactants' complex": ["O 0.616 0.104 -0.722", "Si -0.038 -0.333 0.675", "O -0.124 -1.983 0.764", "O 0.760 0.240 2.000", "N -1.651 0.303 0.907", "Si -2.957 -0.317 -0.054", "Si -1.946 1.557 2.069", "O 0.865 -1.803 -2.486", "N 0.492 -2.956 -1.731", "O 3.443 0.689 1.755", "O 3.019 1.117 -0.887", "O -0.707 1.951 -2.107", "H 0.776 -1.040 -1.829", "H 0.093 -2.440 -0.103", "H 1.740 0.362 1.944", "H -2.405 -1.143 -1.155", "H -3.888 -1.164 0.740", "H -3.761 0.786 -0.641", "H -1.743 1.112 3.471", "H -1.100 2.755 1.838", "H -3.371 1.962 1.929", "H 1.275 -3.613 -1.802", "H -0.288 -3.391 -2.234", "H 3.411 0.869 0.778", "H 3.985 -0.109 1.848", "H 2.917 2.058 -1.093", "H 2.078 0.751 -0.840", "H -0.224 1.263 -1.563", "H -1.270 2.414 -1.470"], "saddle 1": ["O -2.879 0.384 1.388", "Si -1.381 -0.033 0.724", "O -1.658 -1.655 0.667", "O -0.399 0.626 1.869", "N -1.405 0.798 -0.807", "Si -2.947 1.196 -1.498", "Si 0.068 1.251 -1.612", "O 0.707 -0.809 -0.154", "N 0.410 -1.988 -0.901", "O 2.313 1.219 1.943", "O 1.519 -2.109 2.091", "O 3.232 -0.255 -0.184", "H -2.933 1.282 1.743", "H -1.004 -2.092 0.045", "H 0.573 0.716 1.757", "H -2.755 1.502 -2.940", "H -3.895 0.058 -1.405", "H -3.591 2.383 -0.875", "H 1.101 1.798 -0.706", "H -0.314 2.400 -2.491", "H 0.634 0.253 -2.556", "H 0.369 -1.723 -1.892", "H 1.213 -2.620 -0.816", "H 2.771 0.739 1.209", "H 2.657 0.816 2.754", "H 0.712 -2.383 2.551", "H 1.193 -1.574 1.317", "H 2.241 -0.469 -0.263", "H 3.447 0.289 -0.956"], "intermediate 1": ["O 0.946 -0.061 2.105", "Si 0.900 0.222 0.380", "O 2.545 -0.132 0.236", "O 0.457 1.842 0.550", "N -0.325 -1.022 0.165", "Si -0.455 -2.332 1.290", "Si -1.363 -0.900 -1.222", "O 0.794 0.422 -1.492", "N 0.719 1.738 -2.028", "O 2.069 -1.221 -3.182", "O -1.120 0.869 3.653", "O -2.092 2.316 1.402", "H -0.364 0.504 3.131", "H 2.868 -0.058 -0.672", "H -2.672 1.773 0.847", "H 0.866 -2.907 1.645", "H -1.183 -2.014 2.545", "H -1.225 -3.422 0.627", "H -0.859 -1.501 -2.484", "H -2.586 -1.694 -0.888", "H -1.864 0.472 -1.487", "H -0.063 1.733 -2.690", "H 1.567 1.882 -2.585", "H 1.572 -0.637 -2.548", "H 1.403 -1.846 -3.505", "H -1.608 1.392 2.984", "H 1.781 0.185 2.525", "H -1.180 2.146 1.054", "H 0.474 2.254 -0.354"], "saddle 2": ["O 2.024 1.376 -1.181", "Si 1.325 0.246 -0.188", "O 0.681 0.801 1.219", "O 0.848 -1.245 -0.730", "N -0.700 0.997 -1.205", "Si -0.896 0.739 -2.877", "Si -1.277 2.397 -0.417", "O 2.883 -0.250 0.352", "N 2.887 -1.228 1.394", "O 0.667 -2.695 2.217", "O -2.516 -0.894 -0.170", "O -1.274 -0.744 2.280", "H 1.383 1.894 -1.685", "H -0.092 0.311 1.603", "H -0.058 -1.294 -1.062", "H -2.219 1.189 -3.406", "H 0.130 1.422 -3.730", "H -0.781 -0.713 -3.203", "H -1.943 2.108 0.884", "H -2.304 3.115 -1.240", "H -0.224 3.417 -0.133", "H 3.284 -0.757 2.214", "H 3.592 -1.915 1.110", "H 0.929 -3.017 3.092", "H 1.446 -2.149 1.897", "H -1.910 -0.193 -0.553", "H -3.410 -0.529 -0.250", "H -0.659 -1.516 2.305", "H -1.815 -0.870 1.465"], "the products' complex": ["O 1.852 -2.006 2.001", "Si 1.458 -0.547 1.339", "O 2.623 0.467 1.923", "O 1.294 -0.536 -0.236", "N -1.507 -0.343 -0.838", "Si -2.042 0.893 -1.908", "Si -2.386 -1.585 -0.031", "O 0.006 -0.175 2.119", "N -0.502 1.145 1.850", "O 1.245 -2.807 -1.607", "O 1.545 2.885 0.955", "O 1.631 1.700 -1.582", "H 1.578 -2.795 1.510", "H 2.486 1.404 1.658", "H -0.484 -0.378 -0.661", "H -1.367 0.819 -3.231", "H -1.791 2.257 -1.368", "H -3.505 0.733 -2.106", "H -2.896 -1.184 1.310", "H -3.569 -1.975 -0.843", "H -1.504 -2.764 0.158", "H -0.949 1.427 2.726", "H -1.260 1.008 1.172", "H 1.253 -1.954 -1.083", "H 0.388 -3.207 -1.403", "H 0.741 2.392 1.268", "H 1.615 2.632 0.006", "H 1.538 0.818 -1.104", "H 2.508 1.676 -1.991"]}, "run_times": ["search by a learned potential (OrbMol-v2) plus a model of solvation (29 atoms): 876 s on 32 vCPUs (AMD EPYC).", "convergence of saddles, with the descents to their ends, by B3LYP-D4 in C-PCM water, in PySCF, 4 runs (29 atoms): 669 to 1,324 s each on 8 vCPUs (AMD EPYC, Intel Xeon).", "relaxation of the lowest candidates by B3LYP-D4 in C-PCM water, in PySCF, 3 runs (29 atoms): 485 to 615 s each on 8 vCPUs (AMD EPYC, Intel Xeon).", "vibrations by B3LYP-D4 in C-PCM water, in PySCF, 5 runs (29 atoms): 667 to 1,092 s each on 32 vCPUs (AMD EPYC, Intel Xeon).", "def2-TZVPD single points in PySCF, in four functionals in SMD water, and in ωB97M-V also in C-PCM and a vacuum, 7 runs (29 atoms): 500 to 677 s each on 8 vCPUs (AMD EPYC).", "search by a learned potential (OrbMol-v2) plus a model of solvation, 3 runs (11 to 16 atoms): 87 to 217 s each on 16 vCPUs (AMD EPYC).", "relaxation of the lowest candidates by B3LYP-D4 in C-PCM water, in PySCF, 5 runs (5 to 16 atoms): 22 to 279 s each on 4 vCPUs (AMD EPYC, Intel Xeon).", "vibrations by B3LYP-D4 in C-PCM water, in PySCF (16 atoms): 222 s on 16 vCPUs (Intel Xeon).", "vibrations by B3LYP-D4 in C-PCM water, in PySCF, 4 runs (5 to 13 atoms): 15 to 181 s each on 4 vCPUs (AMD EPYC).", "search by a learned potential (OrbMol-v2) plus a model of solvation, 2 runs (5 to 10 atoms): 72 to 133 s each on 4 vCPUs (AMD EPYC).", "def2-TZVPD single points in PySCF, in four functionals in SMD water, and in ωB97M-V also in C-PCM and a vacuum, 5 runs (5 to 16 atoms): 28 to 285 s each on 4 vCPUs (AMD EPYC)."]}